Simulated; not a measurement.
{"material": "amorphous Ti₀.₇Hf₀.₃O₂ on InP", "family": "amorphous insulators on silicon, germanium and other cubic channels", "design": {"channel": "InP", "host": "Ti", "guest": "Hf", "share": 0.3, "nitrogen": 0}, "what": "one cell of amorphous Ti₀.₇Hf₀.₃O₂", "formula": "Hf10Ti24O68", "method": "Quenched from the melt with the learned potential PET-MAD, which also gave the vibrations, and relaxed with its cell in r²SCAN (our DFT code). The gap with vibrations is from one snapshot, so its difference from the gap at rest is noisy. A gap is at Γ. It passes over one filled level for every 20 anions, and up to as many empty ones that are spread over fewer than ten atoms. The number of empty levels that are passed over is 0 in r²SCAN, 0 in HSE06, and in dielectric-dependent PBE0 0 at rest and 2 in the snapshot. So those four gaps may not all end on the same level. With no empty level passed over in each, and the same filled ones, the gaps would be 3.46, 4.68, 5.14 and 4.85 eV. Our DFT code is version 0.2.0, and VASP is version 6.6.1, in our patched build r10. PET-MAD gives forces in two ways, as the gradient of its energy and by a quicker direct prediction, which needn't agree with it. This cell was quenched with the gradient, and the glasses in the method's own check against measurements with the direct forces. The optical permittivity is from r²SCAN in VASP.", "check_against_measurements": {"summary": "This method failed its check, against internal photoemission from one group on 12 channels and photoemission from seven groups on silicon. Between channels, a change in the insulator's conduction edge over the channel's valence edge was 0.68 eV off (root mean square), where 0.5 was allowed and predicting no change gives 0.70. A change of insulator was 0.69 eV off for electrons, against 0.64, and 0.87 for holes, against 0.92. Without silica, both were about twice as far off as predicting no change. Against internal photoemission, the conduction edges of insulators other than silica lay 0.5 eV too low on silicon, on average, and 0.5 eV too high on germanium. Barriers for holes were 0.7 eV too high on average, and Al₂O₃'s and HfO₂'s on silicon 0.9 to 2.3 eV too high. Nine of the alloy channels weren't compared, SiGe among them. The channel's gap, which the barrier for electrons subtracts, is unchecked, as are the density, the permittivity and the bonds.", "properties": {}}, "caveats": ["By our own rule, a cell is partly crystallised if its cations' strongest Bragg peak is over half a perfect crystal's. Glassy ones have 0.15 to 0.4 of it, and some lie between.", "The hybrid's gaps of these glasses can miss those of real films by about 2 eV either way. Silica's is 9.9 eV against a measured 8.9 (Afanas'ev and Stesmans, 2000)."], "quench_ps": 13.8, "partly_crystallised": false, "density_g_cm3": 5.104, "optical_permittivity_zz": 4.59, "gap_ev": {"r2scan": 3.462, "hse06": 4.684, "dielectric_dependent_pbe0": 5.137, "dielectric_dependent_pbe0_with_vibrations": 4.973}, "cations": {"Hf": {"anions_around": 6.5, "median_bond_angstrom": 2.114}, "Ti": {"anions_around": 5.083, "median_bond_angstrom": 1.892}}, "largest_force_left_ev_angstrom": 0.057, "structure_from_learned_potential": {"lattice_angstrom": [[10.925, 0.0, 0.0], [0.0, 10.925, 0.0], [0.0, 0.0, 10.925]], "sites_fractional": [["Hf", 0.3235, 0.9637, 0.5052], ["Hf", 0.2693, 0.774, 0.7379], ["O", 0.0837, 0.5853, 0.1811], ["O", 0.9302, 0.7095, 0.5065], ["Ti", 0.619, 0.945, 0.5501], ["O", 0.6405, 0.8045, 0.3129], ["O", 0.6101, 0.604, 0.493], ["Ti", 0.6645, 0.796, 0.0557], ["O", 0.2155, 0.865, 0.1019], ["O", 0.4271, 0.174, 0.7657], ["Hf", 0.1845, 0.3013, 0.1189], ["O", 0.6633, 0.0298, 0.4108], ["O", 0.8067, 0.4531, 0.5955], ["Ti", 0.4061, 0.3663, 0.9651], ["Ti", 0.1272, 0.2169, 0.8037], ["Ti", 0.4527, 0.6726, 0.5215], ["O", 0.0257, 0.9392, 0.2143], ["O", 0.5374, 0.7321, 0.9406], ["O", 0.0733, 0.2433, 0.4215], ["O", 0.8363, 0.4844, 0.0408], ["Hf", 0.765, 0.7017, 0.3991], ["O", 0.0922, 0.8306, 0.624], ["O", 0.515, 0.4776, 0.255], ["O", 0.8631, 0.1421, 0.2304], ["O", 0.1691, 0.0061, 0.4022], ["O", 0.9983, 0.1996, 0.6578], ["O", 0.3457, 0.9161, 0.9149], ["O", 0.2919, 0.7744, 0.537], ["Hf", 0.6712, 0.4727, 0.1555], ["O", 0.3234, 0.4294, 0.0944], ["Ti", 0.8044, 0.5279, 0.7476], ["Ti", 0.1992, 0.9784, 0.2395], ["O", 0.8928, 0.9192, 0.7525], ["Ti", 0.4991, 0.5921, 0.8488], ["Ti", 0.6132, 0.1518, 0.0549], ["O", 0.6019, 0.9702, 0.7193], ["O", 0.8447, 0.375, 0.8114], ["O", 0.7591, 0.159, 0.7265], ["O", 0.3563, 0.5725, 0.427], ["Ti", 0.2106, 0.4946, 0.7991], ["Ti", 0.9289, 0.8641, 0.5936], ["O", 0.1974, 0.1196, 0.1548], ["O", 0.6716, 0.3144, 0.3], ["O", 0.1567, 0.3663, 0.7184], ["Ti", 0.7397, 0.1679, 0.3369], ["O", 0.6508, 0.5642, 0.7783], ["O", 0.7573, 0.5295, 0.3218], ["O", 0.1904, 0.0682, 0.8439], ["O", 0.5344, 0.483, 0.9869], ["O", 0.2342, 0.2954, 0.9366], ["Ti", 0.8965, 0.0093, 0.1249], ["O", 0.3842, 0.4516, 0.8132], ["Ti", 0.9997, 0.5449, 0.0498], ["Ti", 0.3595, 0.52, 0.2582], ["O", 0.6935, 0.3053, 0.0619], ["O", 0.313, 0.3204, 0.5301], ["Ti", 0.4483, 0.017, 0.8105], ["O", 0.3739, 0.9543, 0.3096], ["O", 0.1868, 0.6135, 0.6831], ["Ti", 0.1566, 0.9478, 0.9491], ["O", 0.4397, 0.6678, 0.6888], ["O", 0.9416, 0.0008, 0.5065], ["O", 0.464, 0.0873, 0.5257], ["O", 0.0031, 0.2115, 0.9025], ["O", 0.8919, 0.7347, 0.2733], ["O", 0.6059, 0.0904, 0.2077], ["O", 0.9038, 0.6589, 0.7863], ["Hf", 0.1206, 0.6821, 0.5022], ["Ti", 0.8481, 0.2689, 0.6499], ["Ti", 0.0753, 0.1089, 0.517], ["O", 0.9675, 0.7188, 0.0321], ["O", 0.3667, 0.9282, 0.6898], ["O", 0.7897, 0.2495, 0.4862], ["O", 0.6838, 0.6529, 0.1156], ["O", 0.5167, 0.872, 0.124], ["O", 0.989, 0.9618, 0.9806], ["O", 0.4986, 0.8488, 0.4899], ["O", 0.5578, 0.3346, 0.5668], ["O", 0.1411, 0.7628, 0.3394], ["O", 0.7455, 0.8373, 0.5499], ["Ti", 0.0363, 0.7528, 0.211], ["Hf", 0.6773, 0.4202, 0.4585], ["Hf", 0.867, 0.3035, 0.9857], ["Ti", 0.9354, 0.7923, 0.8829], ["O", 0.7735, 0.9113, 0.1378], ["O", 0.0147, 0.3543, 0.0957], ["O", 0.3205, 0.6652, 0.8917], ["O", 0.0941, 0.5046, 0.4757], ["O", 0.7662, 0.8337, 0.9178], ["O", 0.4674, 0.2239, 0.0263], ["Ti", 0.4326, 0.2346, 0.601], ["Hf", 0.3757, 0.7728, 0.039], ["O", 0.3544, 0.6614, 0.1785], ["O", 0.5834, 0.0299, 0.9336], ["Hf", 0.7491, 0.0099, 0.835], ["O", 0.217, 0.0967, 0.6007], ["Ti", 0.1782, 0.37, 0.4453], ["Ti", 0.5461, 0.9361, 0.2819], ["O", 0.235, 0.3829, 0.2867], ["O", 0.0959, 0.5189, 0.9189], ["O", 0.1204, 0.8155, 0.8552], ["O", 0.7943, 0.1161, 0.9892]]}, "structure_after_r2scan": {"lattice_angstrom": [[10.731, -0.073, -0.314], [-0.073, 10.984, 0.021], [-0.314, 0.021, 11.109]], "sites_fractional": [["Hf", 0.3247, 0.956, 0.4991], ["Hf", 0.2679, 0.7824, 0.7394], ["O", 0.0736, 0.5841, 0.1943], ["O", 0.9297, 0.7141, 0.515], ["Ti", 0.6204, 0.9485, 0.549], ["O", 0.6316, 0.8032, 0.3173], ["O", 0.6119, 0.6034, 0.4981], ["Ti", 0.6657, 0.794, 0.0507], ["O", 0.2294, 0.8826, 0.0907], ["O", 0.4361, 0.1699, 0.7547], ["Hf", 0.1876, 0.3028, 0.126], ["O", 0.6602, 0.0278, 0.4041], ["O", 0.7982, 0.4459, 0.594], ["Ti", 0.4052, 0.3644, 0.9721], ["Ti", 0.1243, 0.2255, 0.8133], ["Ti", 0.4533, 0.671, 0.5307], ["O", 0.0312, 0.9319, 0.2028], ["O", 0.535, 0.7295, 0.9403], ["O", 0.074, 0.246, 0.4157], ["O", 0.8322, 0.4859, 0.0443], ["Hf", 0.7606, 0.7009, 0.4049], ["O", 0.1034, 0.8432, 0.6241], ["O", 0.5258, 0.4796, 0.2741], ["O", 0.8672, 0.1334, 0.2372], ["O", 0.1691, 0.009, 0.3932], ["O", 0.0073, 0.202, 0.6509], ["O", 0.3449, 0.9058, 0.8948], ["O", 0.2919, 0.768, 0.5397], ["Hf", 0.6738, 0.4728, 0.1556], ["O", 0.3355, 0.421, 0.1059], ["Ti", 0.7941, 0.5216, 0.7422], ["Ti", 0.2045, 0.9805, 0.2365], ["O", 0.8932, 0.9113, 0.7508], ["Ti", 0.4947, 0.5879, 0.8521], ["Ti", 0.618, 0.1482, 0.0502], ["O", 0.6102, 0.9692, 0.717], ["O", 0.8412, 0.3768, 0.8111], ["O", 0.7706, 0.155, 0.7268], ["O", 0.3585, 0.5754, 0.4243], ["Ti", 0.2029, 0.5112, 0.8087], ["Ti", 0.934, 0.8716, 0.5946], ["O", 0.1994, 0.1261, 0.1636], ["O", 0.6782, 0.3123, 0.2938], ["O", 0.1442, 0.3772, 0.7374], ["Ti", 0.7424, 0.1647, 0.3353], ["O", 0.6407, 0.5496, 0.7824], ["O", 0.7603, 0.5312, 0.3286], ["O", 0.1842, 0.07, 0.8352], ["O", 0.5367, 0.4831, 0.9986], ["O", 0.2337, 0.2901, 0.9493], ["Ti", 0.8973, 0.0124, 0.1235], ["O", 0.3763, 0.4511, 0.8248], ["Ti", 0.9977, 0.5473, 0.0552], ["Ti", 0.3663, 0.5235, 0.2611], ["O", 0.6953, 0.3035, 0.0624], ["O", 0.3012, 0.3318, 0.5455], ["Ti", 0.4555, 0.0144, 0.8031], ["O", 0.3773, 0.9479, 0.3082], ["O", 0.1745, 0.6215, 0.687], ["Ti", 0.1511, 0.9516, 0.9412], ["O", 0.4366, 0.6643, 0.6955], ["O", 0.9455, 0.0053, 0.5043], ["O", 0.4669, 0.0817, 0.519], ["O", 0.9964, 0.2138, 0.9], ["O", 0.883, 0.7418, 0.2818], ["O", 0.6067, 0.0921, 0.2018], ["O", 0.8966, 0.6506, 0.791], ["Hf", 0.1172, 0.6824, 0.5048], ["Ti", 0.8513, 0.2669, 0.6459], ["Ti", 0.0825, 0.1148, 0.5126], ["O", 0.9658, 0.7191, 0.0367], ["O", 0.3716, 0.9274, 0.6815], ["O", 0.7888, 0.2423, 0.4868], ["O", 0.6843, 0.6553, 0.1221], ["O", 0.5191, 0.8725, 0.1157], ["O", 0.9837, 0.965, 0.974], ["O", 0.4993, 0.8423, 0.5005], ["O", 0.5485, 0.3244, 0.5487], ["O", 0.138, 0.7635, 0.345], ["O", 0.7483, 0.8435, 0.5468], ["Ti", 0.0251, 0.7504, 0.2186], ["Hf", 0.6664, 0.4184, 0.4476], ["Hf", 0.8638, 0.3073, 0.9828], ["Ti", 0.9322, 0.7848, 0.8825], ["O", 0.7713, 0.9151, 0.1356], ["O", 0.0152, 0.3539, 0.0948], ["O", 0.3145, 0.6618, 0.8904], ["O", 0.0896, 0.5079, 0.4724], ["O", 0.7664, 0.8316, 0.9167], ["O", 0.4699, 0.2163, 0.0107], ["Ti", 0.4237, 0.2251, 0.5929], ["Hf", 0.373, 0.7735, 0.0344], ["O", 0.3573, 0.6588, 0.1708], ["O", 0.5923, 0.025, 0.9281], ["Hf", 0.7606, 0.0093, 0.8369], ["O", 0.2361, 0.1003, 0.5855], ["Ti", 0.1772, 0.3779, 0.4407], ["Ti", 0.5493, 0.9366, 0.2737], ["O", 0.2395, 0.3885, 0.2893], ["O", 0.0996, 0.5247, 0.9335], ["O", 0.1137, 0.814, 0.8558], ["O", 0.7989, 0.1197, 0.9926]]}, "run_times": ["r²SCAN and HSE06 on the channel's crystal in our DFT code (8 atoms): 28 s on 16 vCPUs (AMD EPYC).", "melt and quench of the insulator on the channel with PET-MAD, 10 runs (241 atoms): 702 to 1,224 s each on 16 vCPUs (AMD EPYC, Intel Xeon).", "r²SCAN relaxation of the stack in our DFT code, 10 runs (241 atoms): 287 to 960 s each on 16 vCPUs (AMD EPYC, Intel Xeon).", "melt, quench and vibrations of the glass with PET-MAD, on its energy's gradient, 6 runs (102 atoms): 4,078 to 4,319 s each on 4 vCPUs (AMD EPYC).", "r²SCAN relaxation of the glass in our DFT code, 6 runs (102 atoms): 180 to 432 s each on 16 vCPUs (AMD EPYC).", "levels of the glass in our DFT code, once with HSE06 and twice with dielectric-dependent PBE0, 6 runs (102 atoms): 377 to 1,117 s each on 16 vCPUs (AMD EPYC, Intel Xeon)."]}